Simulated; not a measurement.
{"formula": "La4Zr3O12", "space_group": "P1", "property": "point defect", "of": {"defect": "Hf on La's site", "site": ["La", "1a", 0.5629, 0.0938, 0.2636]}, "method": {"name": "r²SCAN supercell at one k-point, searched from several starting structures in PBEsol, relaxed in VASP, given its energies by single points in our DFT code, corrected for its size, and set against HSE06's band edges", "program": "VASP 6.6.1 for the supercells' structures, with our DFT code for their energies, our DFT code for the band edges and the permittivity, and pydefect 0.10.1 for the correction", "known_error": "Twenty donors' levels were 0.15 eV from measured ones on average, but the seven deeper than 0.1 eV were 0.4 off and the worst 1.4; formation energies were 0.5 eV off for Schottky and Frenkel pairs, nearly all in halides, and a like calculation of neutral oxygen vacancies was 0.8 eV off. All those tests but the oxygen vacancies' had VASP's energies for the supercells, and not our DFT code's. The cells weren't relaxed again in our DFT code, which would usually change the energies only slightly. A capture's relaxation and emission peak are more sensitive to that."}, "notes": ["Spin–orbit coupling is left out, though it is strong in the 5d shell of Hf, so any level or spin that involves that shell is less sure.", "The remaining notes are on the crystal's structure and ground state.", "The gap in r²SCAN is typically 20 to 30% too narrow, by our tests."], "caution": "Some of these results are doubtful; see the notes after them.", "structure": {"cell": {"a": 6.622, "b": 6.635, "c": 6.638, "alpha": 98.03, "beta": 98.81, "gamma": 100.44}, "sites": [["La", "1a", 0, 0, 0], ["La", "1a", 0.0981, 0.2662, 0.5671], ["La", "1a", 0.4024, 0.788, 0.7201], ["La", "1a", 0.5629, 0.0938, 0.2636], ["Zr", "1a", 0.3245, 0.5352, 0.1561], ["Zr", "1a", 0.7177, 0.4068, 0.8758], ["Zr", "1a", 0.8445, 0.7008, 0.4631], ["O", "1a", 0.023, 0.3791, 0.9584], ["O", "1a", 0.1016, 0.9446, 0.6737], ["O", "1a", 0.1052, 0.5824, 0.4159], ["O", "1a", 0.275, 0.2513, 0.2676], ["O", "1a", 0.2855, 0.81, 0.0546], ["O", "1a", 0.3974, 0.4544, 0.8392], ["O", "1a", 0.5244, 0.7588, 0.4076], ["O", "1a", 0.6384, 0.0971, 0.9184], ["O", "1a", 0.663, 0.4872, 0.1846], ["O", "1a", 0.7522, 0.3183, 0.5696], ["O", "1a", 0.7701, 0.6994, 0.7692], ["O", "1a", 0.8801, 0.9529, 0.3097]], "relaxed_in": "r²SCAN", "starting_structure": "a guess, made by putting other elements into another crystal's structure, and relaxing or resizing it with learned potentials"}, "values": {"host_band_gap_eV": 5.47, "stable_charges": [1, 0, -1], "transition_levels": [{"charges": "+1/0", "above_valence_band_eV": 4.58, "below_conduction_band_eV": 0.89}, {"charges": "0/-1", "above_valence_band_eV": 4.87, "below_conduction_band_eV": 0.6}], "formation_energy_with_fermi_level_at_valence_band_top_eV": {"+1": -3.71, "0": 0.87, "-1": 5.74}, "formation_energy_with_fermi_level_in_mid_gap_eV": -0.97, "growth_for_these_energies": {"favours_the_defect": "most", "chemical_potentials_from_elements_at_0_K_eV": {"Hf": -0.35, "La": -0.5}, "in_equilibrium_with": ["the phases into which the crystal would decompose, in its place", "solid La₂O₃ from the Materials Project", "solid La₂Zr₂O₇ from the Materials Project", "solid Zr₃O from the Materials Project", "solid La₂Hf₂O₇ from the Materials Project"]}, "unpaired_electrons": {"+1": 0, "0": 1, "-1": 0}, "capture_of_a_carrier": {"charge_before": 0, "captures": "hole", "zero_phonon_line_eV": 4.58, "relaxation_energy_eV": 0.93, "mean_phonon_energy_meV": 49, "huang_rhys_factor": 19.2, "classical_barrier_to_nonradiative_capture_eV": 3.55, "emission_peak_if_radiative_eV": 3.64, "emission_width_at_300_K_eV": 0.59}}, "ground_state": {"method": "r²SCAN", "program": "our DFT code", "energy_above_hull_meV_per_atom": 65, "magnetic_order": "none"}, "notes_on_the_results": {"notes": ["Charges from +1 to −1 were calculated, in a supercell of 57 atoms whose images lie 9.5 Å apart. There, at one mean-value k-point, away from Γ, VASP relaxed 14 defect structures with PBEsol, and then, with r²SCAN, the best at each charge that the defect held. A relaxation stops, often at its first step in the second functional, once it is predicted to gain under 4 meV more in the first or 8 meV in the second, and that gain is counted. One that runs out of steps may have up to 50 meV left. The size correction (after Kumagai and Oba) uses a static permittivity of 22 to 30 by axis. Of three sites it is on the one that is lowest at a charge of +1, by 0.15 and 0.43 eV in PBEsol. Its other charges were started only there, and on another site its levels may differ. Of the four sites that La has, only three were calculated.", "Aligned by the mean electrostatic potential, HSE06's valence-band top lies 0.70 eV below r²SCAN's, and its conduction-band bottom 0.38 eV above r²SCAN's, whose gap is 4.39 eV with the supercell's settings. Unless it is said below, a deep level stays put while those edges move, so its depth changes by that edge's shift.", "The formation energies and levels are from single points in our DFT code with r²SCAN, at the same k-point, on the structures that VASP relaxed: the perfect cell's and the defect's at charges of +1, 0 and −1, and also as the trapped electron distorts it. The elements' energies are our DFT code's too, as the chemical potentials are. The structures, the spins, the orbitals that decide which states count and the relaxation that follows a capture are VASP's. So are r²SCAN's own gap and band edges above, and the energy by which the perfect crystal traps a carrier, which therefore compares only roughly with the energies here.", "At a charge of +1, it has 6 O at 2.01 to 2.20 Å, where La had 7 O at 2.34 to 2.72 Å (of which 1 O is now 3.22 Å away), and lies 0.3 Å off the site, and one O atom has moved 1.6 Å off its site. At a charge of 0, with one unpaired electron and 65% of the atoms' spin on two La and one Zr, it has 6 O at 2.01 to 2.20 Å, where La had 7 O at 2.34 to 2.72 Å (of which 1 O is now 3.28 Å away), and lies 0.3 Å off the site, and one O atom has moved 1.9 Å off its site. At a charge of −1, it has 6 O at 2.08 to 2.28 Å, where La had 7 O at 2.34 to 2.72 Å (of which 1 O is now 3.35 Å away), and lies 0.3 Å off the site, and one O atom has moved 1.7 Å off its site.", "These energies put the crystal 65 meV per atom above its competing phases of other formulas, so it is taken as level with them, which narrows the chemical potentials' range or fixes them.", "At a charge of 0 the defect can capture a hole from the valence-band top, which frees 4.58 eV. The atoms then move, by 2.5 amu^½ Å in mass-weighted distance, and give 0.93 eV to phonons, so the emission peaks at 3.64 eV. Of that relaxation, 0.29 eV is the correction for the cell's size, mostly for the ions' polarisation beyond it. The motion and its forces are only those within the cell. By the forces that set off that motion, the phonons' mean energy is 49 meV, and so the Huang–Rhys factor is 19. That makes the band 0.50 eV wide at half its height in the cold, and 0.59 eV at 300 K. The two states' parabolas cross 3.6 eV up, which is the classical barrier to capture without light. Any error in HSE06's gap passes into these energies. Stiff modes rule the phonons' mean energy, so the Huang–Rhys factor is a lower bound. This isn't the light of a transition within Hf's own d or f shells, which wasn't calculated. The hole is taken from its band's edge, though by this method it first traps itself in this crystal, by 1.03 eV, which would lower the zero-phonon line by as much. In our tests in GaN, this method's emission peaks were 0.15 to 0.9 eV too low.", "Where Hf has a partly filled d or f shell, its levels are less sure, since r²SCAN misplaces such a shell. Much of the conduction-band bottom lies on La, whose 4f levels r²SCAN misplaces, so the defect's levels are less sure than usual.", "O₂ is taken as no richer than at 1000 K and 1 bar, and all else is at 0 K. With the Fermi level less than 3.71 eV above the valence-band top its energy is below zero, so it would form until it had pushed the Fermi level back. No growth is in equilibrium with so unstable a crystal. Its own atoms' chemical potentials are on average 0.06 eV higher than those that are used, and one element's may be many times that, which would shift the formation energies, but not the levels.", "By this method, the last electron at a charge of −1 is bound hardly more deeply, if at all, than one that traps itself in the perfect crystal, which gains 0.66 eV with its self-interaction avoided. So it may belong or pass to the host, and that charge may not be stable. Each charge's spin was chosen at a k-point that splits degenerate levels, and in PBEsol unless another came close there, so a higher one may be the true one. Only the nearest neighbours are listed, so longer bonds may be left out. HSE06 often makes so wide a gap too narrow, by a few tenths of an eV or, in the widest, by over 2 eV, so levels may lie further from one edge or both than is given, and one just inside the true gap may be missed. The edges' error also passes into the formation energies of charged states, and of those with a shallow or localised carrier.", "The remaining notes are on the crystal's structure and ground state.", "Another structure of this formula, one built by analogy with a form of Y₄Zr₃O₁₂, in space group P-1, lies 24 meV per atom below the crystal."]}, "run_times": {"this_property": ["Our DFT code, r²SCAN single point (19 atoms, 36 k-points): 22 s on 4 vCPUs (AMD EPYC).", "Our DFT code, HSE06 single point with band energies (19 atoms, 3×3×3 k-mesh, bands at 6 k-points): 2.9 min on 16 vCPUs (AMD EPYC).", "Our DFT code, r²SCAN single point with band energies (19 atoms, 75 k-points, bands at 4 k-points): 12 s on 16 vCPUs (AMD EPYC).", "Our DFT code, r²SCAN DFPT Γ-point phonons, permittivity and Born charges with their ground state (19 atoms, 36 k-points, further k-points of its own for the field's response): 81 s on 16 vCPUs (AMD EPYC).", "pydefect, finite-size charge corrections, 24 runs: 2 to 4 s each on 4 vCPUs (AMD EPYC), summing to 64 s.", "Our DFT code, r²SCAN single point, 5 runs (57 atoms, 1 k-point): from 22 s (charged cell) to 38 s (spin-polarised) on 4 vCPUs (Intel Xeon), summing to 2.2 min.", "Our DFT code, r²SCAN single point with band energies (19 atoms, 75 k-points, bands at 13 k-points): 41 s on 4 vCPUs (Intel Xeon).", "Its runs, timed or not, include those on the perfect crystal, and any on an element, but not those behind its hull of competing phases."]}}